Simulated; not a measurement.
{"formula": "Tl3BiCl6", "space_group": "P4_2/m", "property": "surface energy and band edges", "of": {"face": "(1 1 0)", "terminations": ["half a plane of Tl, with Cl at 0.85 Å beneath it as cut", "half a plane of Tl, with Cl at 0.85 Å beneath it as cut"]}, "method": {"name": "r²SCAN+rVV10 on a slab, with HSE06 for the band edges that are marked so", "program": "dft", "known_error": "In our tests on ten faces, ionisation energies were on average 0.4 eV off in HSE06 and 0.8 in r²SCAN, and up to 1.1 and 1.7 too low (MgO), and seven faces' affinities 0.3 and 0.4 eV off on average, and up to 0.9 and 1.2; the surface energy is untested."}, "notes": ["The cut leaves half of one plane on each side, and a face that ends in a whole plane can have very different values.", "The slab's two sides end in the same planes, but their atoms may lie differently, so its energy and stress are their means, and any pair of numbers has one for each.", "The slab is bare and stoichiometric. A learned potential (PET-OMat) chose its cut and starting positions, from which r²SCAN+rVV10 relaxed it, with its middle held. A reconstruction may have been missed.", "The remaining notes are on the crystal's structure and ground state.", "Without spin–orbit coupling, the gap in r²SCAN+rVV10 of a compound of Pb, Bi or Po can be far wider than the real one, as it is in PbTe and Bi₂Te₃.", "With spin–orbit coupling a gap in r²SCAN+rVV10 is usually too narrow, so it needn't be nearer the real one than the gap without."], "structure": {"cell": {"a": 8.875, "c": 7.368}, "sites": [["Tl", "2a", 0, 0, 0], ["Tl", "4j", 0.4166, 0.2327, 0], ["Bi", "2c", 0, 0.5, 0], ["Cl", "4j", 0.2982, 0.5659, 0], ["Cl", "8k", 0.0676, 0.294, 0.2573]], "relaxed_in": "r²SCAN+rVV10", "starting_structure": "a calculated one from the Materials Project", "slab": {"atoms": 60, "thickness_A": 18.8, "surface_cell": {"a": 7.37, "b": 12.55, "gamma": 90.0}}}, "values": {"mean_surface_energy_J_per_m2": 0.22, "ionisation_energy_eV": [6.19, 6.25], "electron_affinity_eV": [3.08, 3.14], "ionisation_energy_hse06_eV": [6.43, 6.49], "electron_affinity_hse06_eV": [2.91, 2.97], "mean_tensile_surface_stress_averaged_over_directions_N_per_m": 0.1, "outer_atoms_move_out_from_slab_middle_A": [{"Tl": -0.36}, {"Tl": -0.29}]}, "ground_state": {"method": "r²SCAN+rVV10", "program": "dft", "energy_above_hull_meV_per_atom": 11, "magnetic_order": "none"}, "notes_on_the_results": {"notes": ["The cut breaks 13.0 Tl–Cl (3.10 to 3.28 Å) bonds per nm², besides 4.3 Tl–Cl (3.67 Å) contacts, for the two new faces together.", "The values leave out spin–orbit coupling, which takes the crystal's gap from 3.11 to 2.44 eV, and can move both band edges.", "Another cut of this face gives 0.23 J/m²."]}, "run_times": {"this_property": ["The learned potential PET-OMat, first guess at the structure, which DFT may not use (20 atoms): 11 s on 4 vCPUs (AMD EPYC).", "The learned potential PET-OMat, screening and relaxations of candidate slabs, 3 runs (at most 128 atoms): from 97 s (1 face) to 12 min (13 faces) on 16 vCPUs (AMD EPYC), summing to 17 min.", "r²SCAN+rVV10 single point, 14 runs: from 9 s (40 atoms, 16 k-points) to 1.8 min (120 atoms, 4 k-points, cell with vacuum) on 16 vCPUs (AMD EPYC), summing to 8.1 min.", "r²SCAN+rVV10 single point, 4 runs: from 12 s (20 atoms, 24 k-points) to 23 s (40 atoms, 4 k-points, cell with vacuum) on 4 vCPUs (AMD EPYC), summing to 70 s.", "r²SCAN+rVV10 relaxation in a fixed cell, 9 runs (cell with vacuum): from 25 s (40 atoms, 4 k-points, 6 steps) to 4.4 min (120 atoms, 4 k-points, 9 steps) on 16 vCPUs (AMD EPYC), summing to 12 min.", "r²SCAN+rVV10 single point with band energies, 4 runs (cell with vacuum): from 47 s (60 atoms, 9 k-points, bands at 11 k-points) to 4.6 min (120 atoms, 4 k-points, bands at 12 k-points) on 16 vCPUs (AMD EPYC), summing to 9.9 min.", "r²SCAN+rVV10 single point with band energies (20 atoms, 3×3×3 k-mesh, bands at 1 k-point): 11 s on 4 vCPUs (AMD EPYC).", "HSE06 single point with band energies (20 atoms, 3×3×3 k-mesh, bands at 3 k-points): 24 s on 16 vCPUs (AMD EPYC).", "HSE06 single point, 4 runs (cell with vacuum): from 31 s (40 atoms, 2 k-points) to 3.3 min (80 atoms, 2 k-points) on 16 vCPUs (AMD EPYC), summing to 6.1 min.", "Together these used 14 vCPU-hours.", "These runs were for 5 cuts of its faces together."]}}